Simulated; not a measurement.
{"formula": "CsS2O4", "space_group": "P2_1/c", "property": "orbital make-up of the electronic states", "method": {"name": "r²SCAN, with Löwdin's projections of the states", "program": "our DFT code", "known_error": "In our tests on 61 crystals, our DFT code and VASP agreed within 0.05 eV on a centre and 1 point on a share nine times in ten, but another choice of orbitals often changes a share by 10 to 60% of itself, and typically moves a centre by 0.1 eV, or by 0.3 for an early metal's d and 0.7 for a metal's p."}, "notes": ["Our DFT code projects the states on free atoms' orbitals, made orthogonal by Löwdin's method, and our own script averages over energy, so counts and shares are approximate.", "A shell's centre is the mean energy of the middle 80% of its filled states, over all its element's atoms, and its marks are the means around their 10% and 90% points. Its count includes its share of the bonds, so a formally empty shell has one too.", "What a shell has below the lowest energy that is counted, as in the 2s bands of N, O and F, is left out, so its count can be short.", "Energies are from the valence-band top, and states are counted down to −12 eV, or −17 for Cs 5p. A shell may have gaps between its marks, so its centre is a mean and needn't be a level. Weight in a distant band can pull a mark far out, and the centre too.", "The shares of the highest filled and the lowest empty state are means over any states that are degenerate with them. Those within 0.3 eV can differ, since a flatter band nearby can outweigh that state.", "The rest of the states lies in shells that aren't named, such as most elements' outer s, or in no orbital, as between the atoms. Most metals' empty p shells aren't projected on, so their neighbours' counts and shares take in part of that weight.", "The empty d shell of Cs isn't projected on, so the other atoms' shares take in part of that weight.", "These states are calculated without spin–orbit coupling, which would split Cs 5p.", "The remaining notes are on the crystal's structure and ground state.", "The gap in r²SCAN is typically 20 to 30% too narrow, by our tests."], "structure": {"cell": {"a": 9.663, "b": 15.575, "c": 7.679, "beta": 98.3}, "sites": [["Cs", "4e", 0.0879, 0.1008, 0.2183], ["Cs", "4e", 0.4096, 0.6009, 0.1625], ["S", "4e", 0.0407, 0.6328, 0.8358], ["S", "4e", 0.2086, 0.7033, 0.7497], ["S", "4e", 0.3214, 0.1751, 0.7254], ["S", "4e", 0.3157, 0.6058, 0.6275], ["O", "4e", 0.0254, 0.0848, 0.8154], ["O", "4e", 0.0456, 0.2024, 0.6108], ["O", "4e", 0.1042, 0.5796, 0.9811], ["O", "4e", 0.2245, 0.576, 0.4725], ["O", "4e", 0.3396, 0.1139, 0.5886], ["O", "4e", 0.3488, 0.2362, 0.1859], ["O", "4e", 0.3528, 0.5392, 0.7591], ["O", "4e", 0.4351, 0.6556, 0.5849]], "relaxed_in": "r²SCAN", "starting_structure": "a calculated one from the Materials Project"}, "values": {"filled_shells": {"Cs 5p": {"electrons_per_atom": 6.0, "centre_eV": -6.12, "lower_mark_eV": -6.7, "upper_mark_eV": -5.2}, "S 3p": {"electrons_per_atom": 2.4, "centre_eV": -4.26, "lower_mark_eV": -7.9, "upper_mark_eV": -0.3}, "O 2p": {"electrons_per_atom": 4.8, "centre_eV": -3.34, "lower_mark_eV": -6.8, "upper_mark_eV": -1.0}}, "shares_within_0.3_eV_of_the_valence_band_top_percent": {"S 3p": 70, "O 2p": 29, "the rest": 1}, "shares_within_0.3_eV_of_the_conduction_band_bottom_percent": {"S 3p": 53, "O 2p": 42, "the rest": 5}, "shares_of_the_highest_filled_state_percent": {"S 3p": 73, "O 2p": 26, "the rest": 1}, "shares_of_the_lowest_empty_state_percent": {"S 3p": 53, "O 2p": 41, "the rest": 6}}, "ground_state": {"method": "r²SCAN", "program": "our DFT code", "energy_above_hull_meV_per_atom": 35, "magnetic_order": "none"}, "notes_on_the_results": {"notes": ["The highest energy at which Cs 5p holds most of the states is −6.13 eV, with no empty range between that and the next filled states."]}, "run_times": {"this_property": ["Our DFT code, r²SCAN single point with density of states (56 atoms, 36 k-points, 192-point k-mesh for the density of states): 5.7 min on 16 vCPUs (AMD EPYC)."]}}